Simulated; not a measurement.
{"material": "amorphous Si₈₇Mg₁₃ oxide", "nominal_atomic_percent": {"Mg": 4.53, "O": 65.16, "Si": 30.31}, "how_its_cells_were_made": "The learned potential PET-MAD-S 1.6 cooled 6 melts of about 100 atoms (starting temperature 4300 to 4500 K) at 94 to 99 K/ps, with its pressure corrected to DFT's, to 45% of their starting temperature, and then to 300 K in a few ps. VASP, in r²SCAN+rVV10 without spin, then relaxed each glass's atoms and volume at 0 K. Springs kept the hot anions from pairing. So fast a quench leaves more disorder than a real glass has, and the composition may really crystallise or unmix.", "cell": "Number 1 of 6. One cell's values scatter about the glass's.", "atoms_in_the_cell": {"Mg": 5, "O": 65, "Si": 30}, "structure": {"method": "A learned potential's quench, last relaxed in r²SCAN+rVV10 by our DFT code.", "cubic_cell_side_angstrom": 11.197, "positions_angstrom": {"Mg": [[2.63, 4.1, 7.78], [0.53, 5.99, 5.9], [5.5, 8.49, 8.73], [3.75, 2.69, 9.94], [0.51, 2.47, 6.25]], "O": [[10.79, 4.99, 3.03], [10.61, 7.05, 7.27], [3.55, 7.49, 4.73], [8.28, 8.37, 6.4], [0.95, 7.0, 4.43], [7.96, 0.96, 8.22], [8.95, 0.85, 3.34], [9.6, 5.44, 0.68], [6.67, 0.73, 10.52], [1.45, 0.73, 5.48], [0.4, 6.94, 1.43], [8.34, 3.44, 3.3], [6.43, 4.81, 2.14], [5.82, 2.69, 3.65], [0.03, 3.95, 10.64], [2.51, 7.87, 11.17], [7.33, 9.16, 2.34], [6.37, 5.52, 8.95], [9.94, 9.33, 2.64], [4.05, 1.04, 4.78], [3.52, 0.05, 7.14], [11.05, 6.31, 9.8], [8.0, 6.12, 6.9], [5.79, 0.18, 2.93], [10.69, 2.62, 4.17], [10.2, 2.47, 1.67], [5.32, 9.12, 3.97], [4.05, 4.41, 9.13], [8.19, 10.02, 9.59], [8.93, 4.77, 9.43], [3.99, 0.89, 9.67], [0.41, 1.46, 10.84], [1.91, 2.85, 9.09], [1.6, 9.47, 4.83], [8.95, 1.99, 10.69], [6.99, 2.38, 1.32], [2.35, 8.3, 2.57], [6.79, 3.32, 10.06], [10.19, 2.39, 7.39], [9.97, 11.19, 0.9], [4.08, 7.02, 9.26], [0.89, 4.23, 5.31], [7.69, 3.41, 7.57], [8.38, 1.42, 5.78], [3.78, 1.85, 2.27], [3.65, 9.47, 9.16], [0.55, 11.12, 3.03], [1.56, 7.97, 8.73], [5.79, 10.55, 8.46], [4.91, 6.87, 2.55], [2.68, 2.58, 6.56], [8.87, 8.37, 0.37], [8.85, 7.65, 9.02], [0.75, 9.52, 0.91], [5.74, 7.77, 7.05], [6.52, 8.12, 10.27], [7.59, 10.36, 4.66], [5.03, 5.68, 0.09], [9.09, 7.0, 2.61], [1.67, 3.33, 2.88], [3.81, 4.51, 2.04], [2.45, 3.03, 0.35], [10.31, 10.77, 5.22], [6.34, 6.86, 4.75], [1.41, 5.6, 7.65]], "Si": [[1.49, 8.12, 1.23], [7.46, 4.3, 8.91], [7.16, 11.17, 9.17], [10.3, 6.12, 1.98], [3.01, 1.11, 6.02], [8.64, 2.09, 7.26], [6.54, 10.04, 3.46], [6.88, 3.35, 2.62], [1.15, 2.83, 10.46], [0.58, 6.72, 8.44], [9.5, 2.34, 3.11], [0.48, 3.9, 3.8], [2.93, 3.18, 1.92], [8.04, 8.5, 10.17], [10.18, 1.49, 0.38], [7.35, 2.11, 10.97], [8.73, 8.46, 1.98], [4.85, 1.4, 3.42], [8.98, 7.33, 7.46], [2.89, 8.09, 9.63], [10.15, 5.11, 10.41], [8.82, 0.19, 4.83], [4.16, 10.96, 8.62], [2.1, 8.03, 4.17], [4.92, 5.64, 9.68], [6.96, 7.28, 6.21], [5.04, 5.52, 1.69], [5.03, 7.54, 4.03], [0.65, 10.75, 4.63], [10.93, 10.33, 1.87]]}}, "density": {"method": "The volume that VASP's r²SCAN+rVV10 gave after the learned potential's quench.", "known_error": "It was 4% from the measured density (root mean square) in 45 oxide glasses and dense films.", "g_per_cm3": 2.37}, "thermal_conductivity": {"method": "Calculated by the harmonic theory of Allen and Feldman, in r²SCAN+rVV10 without spin, by our plane-wave PAW DFT code. That relaxed the cell's atoms again at its volume, to 0.003 eV/Å, and found its force constants by perturbation theory, at 500 eV and Γ. They were interpolated to 4×4×4 wavevectors, with the long-ranged forces of the Born charges. A mode's diffusivity sums its couplings to the others by the heat flux, and we gave that sum's delta function a Gaussian's standard deviation of 1.5 meV, which is four spacings of the lower half of the modes. The modes have Bose–Einstein statistics, and the structure is frozen at every temperature. Anharmonicity, the long free paths of sound waves, any electrons' heat and a film's interfaces are left out.", "known_error": "It usually reads low, and it failed its check on films. For about 55 bulk oxide glasses at room temperature, it gave a median 0.8 of the measured value, and 0.65 to 1.1 for eight in ten. About a quarter of those were measured as diffusivities, which we multiplied by our own heat capacities. For 19 oxide and nitride films the median was 0.8 too, but that range was 0.5 to 1.6, and it predicted the changes between one laboratory's films no better than assuming none. In–Zn and In–Ga–Zn oxides read 0.45 to 0.75, and no oxide of Hf or Zr could be checked. Other temperatures are nearly unchecked, and the cold values can be much lower still, as Si₃N₄'s was at 100 K.", "at_300_k_w_per_m_k": 0.965, "along_x_y_and_z_at_300_k_w_per_m_k": [1.02, 0.95, 0.927], "by_temperature_w_per_m_k": {"100 K": 0.468, "150 K": 0.661, "200 K": 0.796, "250 K": 0.893, "300 K": 0.965, "400 K": 1.06, "500 K": 1.12, "600 K": 1.16}}, "dielectric_response": {"method": "Perturbation theory in r²SCAN+rVV10 by our DFT code, on a shifted 2×2×2 mesh, with the ions' part from the harmonic modes at Γ. One soft mode can dominate that part in a cell.", "known_error": "These weren't themselves checked against measurements. In 356 oxide cells both constants were a median 2% above those of a method in VASP, whose static constant erred by about 25% against measured oxides. That one was 1.6 to 1.8 times too high for five of nine films with much La or Zr, and only 0.4 to 0.6 of the four highest measured constants, those of Nb₂O₅, SrTa₂O₆, LaLuO₃ and a bismuth borate.", "electronic_dielectric_constant": 2.25, "static_dielectric_constant": 4.51, "mean_born_charges_e": {"Mg": 1.95, "O": -1.63, "Si": 3.2}}, "run_times": ["r²SCAN+rVV10 relaxation, perturbation theory with a field and Allen–Feldman sums in our DFT code (100 atoms): 404 s on 16 vCPUs (AMD EPYC)."]}